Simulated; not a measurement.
{"formula": "Y2ZrZn", "space_group": "P4/mmm", "property": "orbital make-up of the electronic states", "method": {"name": "r²SCAN, with Löwdin's projections of the states", "program": "our DFT code", "known_error": "In our tests on 61 crystals, our DFT code and VASP agreed within 0.05 eV on a centre and 1 point on a share nine times in ten, but another choice of orbitals often changes a share by 10 to 60% of itself, and typically moves a centre by 0.1 eV, or by 0.3 for an early metal's d and 0.7 for a metal's p."}, "notes": ["Our DFT code projects the states on free atoms' orbitals, made orthogonal by Löwdin's method, and our own script averages over energy, so counts and shares are approximate.", "A shell's centre is the mean energy of the middle 80% of its filled states, over all its element's atoms, and its marks are the means around their 10% and 90% points. Its count includes its share of the bonds, so a formally empty shell has one too.", "In our tests against measurement (in arXiv:1505.05245 and arXiv:2007.11150), r²SCAN put the d states of Zn and Cd 1.6 to 3.2 eV too high.", "Energies are from the Fermi level, and states are counted down to −17 eV. A shell may have gaps between its marks, so its centre is a mean and needn't be a level. Weight in a distant band can pull a mark far out, and the centre too.", "Densities of states are of both spins, and are converged to about 5%, except beside narrow peaks and in dips. Those at the Fermi level are averaged over about 0.1 eV, so beside a steep edge they take in its tail.", "The rest of the states lies in shells that aren't named, such as most elements' outer s, or in no orbital, as between the atoms. Most metals' empty p shells aren't projected on, so their neighbours' counts and shares take in part of that weight.", "The d shell of Y is wide enough to take in part of the neighbours' states, so its weight in the filled states and at the Fermi level can be too high.", "The remaining notes are on the crystal's structure and ground state.", "r²SCAN can give a metal moments that are too large, or that the real one lacks, and can choose the wrong order."], "structure": {"cell": {"a": 3.463, "c": 8.43}, "sites": [["Y", "2g", 0, 0, 0.2765], ["Zr", "1c", 0.5, 0.5, 0], ["Zn", "1d", 0.5, 0.5, 0.5]], "relaxed_in": "r²SCAN", "starting_structure": "a calculated one from the Alexandria database"}, "values": {"filled_shells": {"Y 4d": {"electrons_per_atom": 2.3, "centre_eV": -1.37, "lower_mark_eV": -3.7, "upper_mark_eV": -0.3}, "Zr 4d": {"electrons_per_atom": 3.1, "centre_eV": -0.93, "lower_mark_eV": -1.9, "upper_mark_eV": -0.3}, "Zn 3d": {"electrons_per_atom": 9.9, "centre_eV": -7.25, "lower_mark_eV": -7.3, "upper_mark_eV": -7.2}}, "states_at_the_fermi_level_per_eV_per_atom": 0.7, "mean_states_per_eV_per_atom_in_ranges_from_the_fermi_level": {"−1.5 to 0 eV": 1.05, "−0.3 to 0 eV": 0.8, "0 to 0.3 eV": 0.87, "0 to 1.5 eV": 0.89}, "shares_at_the_fermi_level_percent": {"Y 4d": 43, "Zr 4d": 24, "the rest": 33}, "states_at_the_fermi_level_per_eV_per_atom_of_its_element": {"Y 4d": 0.61, "Zr 4d": 0.67, "Zn 3d": 0.009}}, "ground_state": {"method": "r²SCAN", "program": "our DFT code", "energy_above_hull_meV_per_atom": 88, "magnetic_order": "antiferromagnetic"}, "notes_on_the_results": {"notes": ["Within 1.5 eV of the Fermi level the density of states, per eV and atom and averaged over about 0.1 eV, is highest (1.43) at −0.85 eV. It stays above half of that from −1.28 to −0.12 eV. Within 1.5 eV of the Fermi level it is lowest (0.64) at −0.05 eV."]}, "run_times": {"this_property": ["Our DFT code, r²SCAN single point with density of states (8 atoms, 245 k-points, 1,568-point k-mesh for the density of states, spin-polarised): 24 s on 16 vCPUs (AMD EPYC)."]}}